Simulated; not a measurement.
{"formula": "Eu3SbO7", "space_group": "Cmcm", "property": "magnetic ground state among collinear orders", "method": {"name": "r²SCAN", "program": "dft", "known_error": "On compounds whose moments are Eu's in our tests, it told rightly whether a magnet has a net moment or is an antiferromagnet in 40 of 65, gave a net moment to 25 of the 51 antiferromagnets, and gave moments to all 6 that have no magnetic order. Its competing phases and elements may have used any of our builds. Put on one zero, their energies agreed within 0.13 meV per atom in nine of ten, but about one magnetic run in fifty ended in another state."}, "notes": ["The moments are spins alone, and a site's is that within a sphere whose radius is about 0.4 of its atom's shortest bond.", "A label such as Eu1 counts that element's sites, in the structure's order.", "The values with spin–orbit coupling rest on a further run, with no atom moved and the spins started along c. All the others leave it out.", "r²SCAN puts Eu's filled 4f levels too high, which narrows the gap of a compound of divalent Eu or closes it, and its volume can be 5% too small. It also binds trivalent Eu too weakly, by about 0.6 eV for each Eu atom beyond its usual error, in our test against measurement.", "Beside the open 4f shell of trivalent Ce, Eu or Yb, the gap in r²SCAN usually opens at the 4f levels, and was 4 to 8 times too narrow in our tests on five oxides."], "caution": "Some of these results are doubtful; see the notes after them.", "structure": {"cell": {"a": 7.468, "b": 10.716, "c": 7.624}, "sites": [["Eu", "4a", 0, 0, 0], ["Eu", "8g", 0.236, 0.2654, 0.25], ["Sb", "4b", 0, 0.5, 0], ["O", "4c", 0, 0.1362, 0.25], ["O", "4c", 0, 0.438, 0.25], ["O", "4c", 0, 0.8717, 0.25], ["O", "16h", 0.1947, 0.3768, 0.528]], "relaxed_in": "r²SCAN", "starting_structure": "a calculated one from the Materials Project"}, "values": {"magnetic_order": "ferromagnetic", "kind_of_order_is_decided_in_this_method": true, "net_moment_μB_per_formula_unit": 18.0, "magnetisation_T": 1.38, "site_moments_μB": {"Eu1": 6.04, "Eu2": 5.92, "O1": -0.18, "O3": -0.14, "O4": -0.04}, "with_spin_orbit": {"sizes_of_spin_moments_μB": {"Eu": {"from": 5.9, "to": 6.01}, "O": {"from": 0.02, "to": 0.17}}, "net_spin_moment_μB_per_formula_unit": 17.93}, "without_it_on_the_same_k_points": {"sizes_of_spin_moments_μB": {"Eu": {"from": 5.92, "to": 6.04}, "O": {"from": 0.02, "to": 0.18}}, "net_spin_moment_μB_per_formula_unit": 18.0}, "list_of_orders": [{"order": "parallel spins", "energy_meV_per_magnetic_atom": 0}, {"order": "spins opposed in none of the Eu2–Eu2 pairs at 3.52 Å, 1/4 of the Eu1–Eu2 pairs at 3.72 Å and half of the Eu2–Eu2 pairs at 3.83 Å", "energy_meV_per_magnetic_atom": 3.5}, {"order": "spins opposed in half of the Eu2–Eu2 pairs at 3.52 Å, 1/4 of the Eu1–Eu2 pairs at 3.72 Å and none of the Eu2–Eu2 pairs at 3.83 Å", "energy_meV_per_magnetic_atom": 4.4}, {"order": "spins opposed in all of the Eu2–Eu2 pairs at 3.52 Å, half of the Eu1–Eu2 pairs at 3.72 Å and all of the Eu2–Eu2 pairs at 3.83 Å", "energy_meV_per_magnetic_atom": 7.4}]}, "ground_state": {"method": "r²SCAN", "program": "dft", "energy_above_hull_meV_per_atom": 0}, "notes_on_the_results": {"notes": ["By their coarse meshes of k-points, the list's energies can be several meV off.", "Its Eu has a moment of about 6 μB, which marks it as trivalent, or nearly so. The real trivalent ion has no moment in its ground state, since its orbital moment, which is left out here, cancels its spin. r²SCAN also puts its one empty majority-spin 4f level at or just above the Fermi level, which closes any real gap or makes it far too narrow.", "This is the lowest state found from 14 collinear starts. The list's distances and energies, per Eu, are from rougher runs with fewer k-points, on the structure relaxed from parallel spins. With the full k-points, and relaxed only where that promised a gain, the best other state of short period (spins opposed in half of the Eu2–Eu2 pairs at 3.52 Å, 1/4 of Eu1–Eu2 at 3.72 Å and none of Eu2–Eu2 at 3.83 Å) lies 4.4 meV per Eu higher. An order that turns over less often, as with two layers up and two down, or unevenly, as with one spin in four, lies closer to parallel spins, at +3.6 meV per Eu with the full k-points, but isn't counted as the best other state. The list leaves out further states, from +5.5 up."]}}